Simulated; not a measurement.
{"formula": "C12H16F4O4", "space_group": "P-1", "property": "electric field gradients and quadrupole couplings", "method": {"name": "r²SCAN+rVV10", "program": "dft", "known_error": "In our tests on 74 crystals, 83 quadrupole couplings of various elements lay typically 10% from the measured ones, and within 25% four times in five, though small ones can be far off."}, "notes": ["The gradients are for atoms at rest. Vzz is the tensor's principal value of largest size. A coupling is the size of eQVzz/h, for the isotope's tabulated quadrupole moment Q (Stone, IAEA, INDC(NDS)-0833, 2021). A site's number counts its element's sites in the structure's order.", "Our tests had no ²H. Where water or a CH₃, NH₃ or NH₄ group turns, a measured coupling is an average, and can be far smaller.", "The remaining notes are on the crystal's structure and ground state.", "In a crystal of molecules, the gap in r²SCAN+rVV10 was typically 35 to 45% narrower than by G₀W₀ in our tests."], "caution": "Some of these results are doubtful; see the notes after them.", "values": {"sites": {"C1": {"Vzz_1e21_V_per_m2": -0.9, "asymmetry": 0.56}, "C2": {"Vzz_1e21_V_per_m2": -5.58, "asymmetry": 0.69}, "C3": {"Vzz_1e21_V_per_m2": 1.1, "asymmetry": 0.83}, "C4": {"Vzz_1e21_V_per_m2": 0.99, "asymmetry": 0.93}, "C5": {"Vzz_1e21_V_per_m2": 3.39, "asymmetry": 1.0}, "C6": {"Vzz_1e21_V_per_m2": 5.31, "asymmetry": 0.04}, "H1": {"Vzz_1e21_V_per_m2": 2.72, "asymmetry": 0.01, "isotope": "2H", "quadrupole_coupling_size_MHz": 0.188, "highest_NQR_line_MHz": 0.142}, "H2": {"Vzz_1e21_V_per_m2": 2.49, "asymmetry": 0.04, "isotope": "2H", "quadrupole_coupling_size_MHz": 0.172, "highest_NQR_line_MHz": 0.131}, "H3": {"Vzz_1e21_V_per_m2": 2.73, "asymmetry": 0.04, "isotope": "2H", "quadrupole_coupling_size_MHz": 0.188, "highest_NQR_line_MHz": 0.143}, "H4": {"Vzz_1e21_V_per_m2": 2.75, "asymmetry": 0.04, "isotope": "2H", "quadrupole_coupling_size_MHz": 0.19, "highest_NQR_line_MHz": 0.144}, "H5": {"Vzz_1e21_V_per_m2": 2.76, "asymmetry": 0.1, "isotope": "2H", "quadrupole_coupling_size_MHz": 0.191, "highest_NQR_line_MHz": 0.148}, "H6": {"Vzz_1e21_V_per_m2": 2.7, "asymmetry": 0.02, "isotope": "2H", "quadrupole_coupling_size_MHz": 0.187, "highest_NQR_line_MHz": 0.141}, "H7": {"Vzz_1e21_V_per_m2": 2.79, "asymmetry": 0.08, "isotope": "2H", "quadrupole_coupling_size_MHz": 0.193, "highest_NQR_line_MHz": 0.148}, "H8": {"Vzz_1e21_V_per_m2": 2.74, "asymmetry": 0.09, "isotope": "2H", "quadrupole_coupling_size_MHz": 0.19, "highest_NQR_line_MHz": 0.147}, "O1": {"Vzz_1e21_V_per_m2": -15.2, "asymmetry": 0.05, "Vzz_axis": "at 89° to its shortest bond (to C)", "isotope": "17O", "quadrupole_coupling_size_MHz": 9.39, "highest_NQR_line_MHz": 2.81}, "O2": {"Vzz_1e21_V_per_m2": 15.2, "asymmetry": 0.3, "Vzz_axis": "at 34° to its shortest bond (to C)", "isotope": "17O", "quadrupole_coupling_size_MHz": 9.44, "highest_NQR_line_MHz": 2.78}, "F1": {"Vzz_1e21_V_per_m2": 27.0, "asymmetry": 0.11}, "F2": {"Vzz_1e21_V_per_m2": 27.2, "asymmetry": 0.11}}}, "structure": {"cell": {"a": 5.757, "b": 6.029, "c": 9.369, "alpha": 96.46, "beta": 101.67, "gamma": 108.11}, "sites": [["C", "2i", 0.002, 0.4233, 0.1458], ["C", "2i", 0.0977, 0.7697, 0.7673], ["C", "2i", 0.1171, 0.3215, 0.0313], ["C", "2i", 0.2099, 0.4973, 0.9331], ["C", "2i", 0.2, 0.6305, 0.2616], ["C", "2i", 0.3987, 0.2424, 0.5709], ["H", "2i", 0.0295, 0.838, 0.0379], ["H", "2i", 0.0404, 0.1507, 0.2789], ["H", "2i", 0.271, 0.2679, 0.0871], ["H", "2i", 0.2861, 0.4172, 0.8519], ["H", "2i", 0.2327, 0.295, 0.5603], ["H", "2i", 0.3617, 0.6555, 1.0006], ["H", "2i", 0.3625, 0.0678, 0.6002], ["H", "2i", 0.4615, 0.2419, 0.4689], ["O", "2i", 0.1699, 0.8135, 0.3057], ["O", "2i", 0.4082, 0.5801, 0.3115], ["F", "2i", 0.1778, 0.6785, 0.6527], ["F", "2i", 0.305, 0.9489, 0.8558]], "relaxed_in": "r²SCAN+rVV10", "starting_structure": "a measured one from the Crystallography Open Database"}, "ground_state": {"method": "r²SCAN+rVV10", "program": "dft", "energy_above_hull_meV_per_atom": 214, "magnetic_order": "none"}, "notes_on_the_results": {"notes": ["By Löwdin's projections, O1's p orbital along the axis of Vzz holds 1.81 electrons, and the two across it 1.47 each on average; O2's p orbital along the axis of Vzz holds 1.28 electrons, and the two across it 1.70 each on average. These counts move charge from anions to cations, so they compare only between sites with like neighbours, and to about 0.03 electron. In our tests such counts followed large changes of a gradient, but not always those of about 10%.", "Where the asymmetry is near 1, Vzz's sign and axis say little.", "The remaining notes are on the crystal's structure and ground state.", "Its volume ends 10% smaller than in the measured structure from which it began. The calculation leaves out thermal and zero-point expansion."]}, "run_times": {"this_property": ["r²SCAN+rVV10 single point with electric field gradients (36 atoms, 144 k-points): 10 s on 16 vCPUs (AMD EPYC).", "r²SCAN+rVV10 single point (36 atoms, 144 k-points): 15 s on 16 vCPUs (AMD EPYC).", "Together these used 6.7 vCPU-minutes."]}}